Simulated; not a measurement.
{"formula": "Ca5Pd2", "space_group": "C2/c", "property": "Bader charges", "method": {"name": "r²SCAN, with Bader's analysis of the density", "program": "our DFT code", "known_error": "In our tests on over 100 crystals, our DFT code's and VASP's mean charges of an element differed by 0.01 e in the median, and by about 0.3 e at most, in perchlorates, where our DFT code's match a calculation with all the electrons."}, "notes": ["Sites are numbered by element in the order of the structure's list, and are given only where an element's atoms differ by 0.05 e or more.", "A Bader charge is not an oxidation state: in a salt it's usually smaller, and in an alloy it also counts how the atoms share the space.", "Our own script averages the atoms' charges, and gives any maximum of the density on a bond between two like atoms of a non-metal or metalloid to those atoms.", "Electrons between the atoms, as in an electride, count as an atom's unless the density has a maximum there."], "values": {"mean_charges_e": {"Ca": 1.16, "Pd": -2.9}, "charges_of_unlike_sites_e": {"Ca1": 1.24, "Ca2": 1.18, "Ca3": 1.11}, "mean_basin_volumes_Å3": {"Ca": 19.4, "Pd": 56.7}}, "structure": {"cell": {"a": 16.54, "b": 6.696, "c": 7.668, "beta": 97.27}, "sites": [["Ca", "4e", 0, 0.0743, 0.25], ["Ca", "8f", 0.091, 0.3943, 0.9169], ["Ca", "8f", 0.2163, 0.079, 0.3201], ["Pd", "8f", 0.1109, 0.2099, 0.5818]], "relaxed_in": "r²SCAN", "starting_structure": "a calculated one from the Materials Project"}, "ground_state": {"method": "r²SCAN", "program": "our DFT code", "energy_above_hull_meV_per_atom": 0, "magnetic_order": "none"}, "run_times": {"this_property": ["Our DFT code, r²SCAN single point with Bader charges (14 atoms, 240 k-points): 17 s on 16 vCPUs (AMD EPYC)."]}}